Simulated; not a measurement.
{"formula": "RbSO4F", "space_group": "P-1", "property": "relaxed structure and formation energy", "method": {"name": "r²SCAN", "program": "dft", "known_error": "On oxides and halides in our tests, it missed measured formation enthalpies by 0.07 eV per atom and volumes by 1% on average. Its competing phases and elements may have used any of our builds. Put on one zero, their energies agreed within 0.13 meV per atom in nine of ten, but about one magnetic run in fifty ended in another state."}, "notes": ["A learned potential took the relaxation's first steps, and DFT finished it. No distortion of lower symmetry was looked for, except any that an order of spins or orbitals brings, so the crystal may be unstable against one.", "The hull is built from a list of measured and predicted phases of these elements, in the same method. Most of those were relaxed by a learned potential and then loosely by DFT, which in a few left the potential's cell as it was.", "A label such as O1 counts that element's sites, in the structure's order.", "Our list of phases has no other structure of this formula, so none was compared.", "The gap in r²SCAN is typically 20 to 30% too narrow, by our tests."], "values": {"formation_energy_eV_per_atom": -1.416, "energy_above_hull_meV_per_atom": 287, "cohesive_energy_eV_per_atom": 3.69, "band_gap_eV": 3.53, "gap_is_direct": true, "least_direct_gap_eV": 3.53, "density_g_per_cm3": 3.08, "volume_Å3_per_atom": 15.43, "magnetic_order": "none", "dimensions_of_bonding": 3, "is_polar": false, "nearest_neighbours_Å": {"S–O": 1.44, "O–F": 1.46, "Rb–O": 2.95}, "neighbours": {"Rb": "9 O at 2.95 to 3.24 Å and 2 F at 3.08 and 3.13 Å [1 more O at 3.52 Å]", "S": "4 O (1 at 1.44, 2 at 1.45 and 1 at 1.67 Å)", "O1 and O2": "1 S at 1.44 to 1.45 Å and 3 Rb at 2.96 to 3.24 Å", "O3": "1 S at 1.45 Å and 2 Rb at 2.95 and 3.16 Å", "O4": "1 F at 1.46 Å, 1 S at 1.67 Å (F–O–S 107°) and 1 Rb at 3.08 Å", "F": "1 O at 1.46 Å and 2 Rb at 3.08 and 3.13 Å"}, "lowest_mixture_of_other_formulas": [{"formula": "RbSO3F", "space_group": "Pnma", "share_of_atoms": 0.857, "formation_energy_eV_per_atom": -1.982, "structure_is_from": "the Materials Project"}, {"formula": "O2", "space_group": "C2/m", "share_of_atoms": 0.143, "formation_energy_eV_per_atom": -0.028, "structure_is_from": "the Materials Project"}], "energy_above_that_mixture_meV_per_atom": 287}, "structure": {"cell": {"a": 5.497, "b": 5.559, "c": 7.539, "alpha": 100.77, "beta": 105.89, "gamma": 93.71}, "sites": [["Rb", "2i", 0.1065, 0.3406, 0.2413], ["S", "2i", 0.3829, 0.225, 0.7887], ["O", "2i", 0.1652, 0.181, 0.8557], ["O", "2i", 0.3439, 0.3786, 0.6508], ["O", "2i", 0.369, 0.7305, 0.073], ["O", "2i", 0.4311, 0.9491, 0.68], ["F", "2i", 0.2046, 0.8539, 0.5213]], "relaxed_in": "r²SCAN", "before_relaxation": {"source": "a calculated one from the Materials Project", "space_group": "P-1", "cell": {"a": 5.633, "b": 5.758, "c": 7.75, "alpha": 100.36, "beta": 106.57, "gamma": 93.93}, "sites": [["Rb", "2i", 0.1095, 0.3355, 0.2412], ["S", "2i", 0.3836, 0.2244, 0.788], ["O", "2i", 0.1747, 0.1834, 0.8584], ["O", "2i", 0.341, 0.3736, 0.652], ["O", "2i", 0.3672, 0.7331, 0.0789], ["O", "2i", 0.4334, 0.9571, 0.6857], ["F", "2i", 0.2057, 0.8527, 0.5263]]}}, "notes_on_the_results": {"notes": ["The formation energy is relative to bcc Rb, orthorhombic S₈, O₂ molecules and F₂ molecules.", "The relaxed crystal is itself among the listed phases, one from the Materials Project, and the Materials Project or the COD lists a sample in its space group.", "No moments survive from a start with parallel spins.", "The band gap is direct, at the zone-boundary point k = (0, 0, 0.5). The valence bands are as high at a point near k = (0.06, −0.18, 0.39), to within 0.01 eV. Here k is in the reciprocal axes of the conventional cell."]}, "run_times": {"relaxation_and_ground_state": ["r²SCAN single point (14 atoms, 48 k-points, spin-polarised): 15 s on 4 vCPUs (AMD EPYC).", "r²SCAN single point (14 atoms, 210 k-points): 9 s on 16 vCPUs (AMD EPYC).", "r²SCAN relaxation (14 atoms, 48 k-points, 10 steps): 11 s on 16 vCPUs (AMD EPYC).", "r²SCAN single point with band energies, 2 runs (14 atoms, 48 k-points): 8 s (bands at 59 k-points) and 13 s (bands at 191 k-points) on 16 vCPUs (AMD EPYC).", "r²SCAN single point with band energies (14 atoms, 48 k-points, bands at 15 k-points): 12 s on 4 vCPUs (AMD EPYC).", "Together these used 13 vCPU-minutes."]}}